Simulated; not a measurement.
{"material": "amorphous SiO₂/largely crystalline HfO₂ with an oxide layer of 75% La and 25% Rb", "family": "dipole layers between amorphous silica and largely crystalline hafnia", "design": {"dopant": "Rb", "codopant": "La", "share": 75}, "added_cations_1e14_per_cm2": {"La": 5.44, "Rb": 1.81}, "method": "Learned potentials made this structure. NEP89 quenched the two films, and PET-MAD relaxed them, and then, with every mass set to 25 u, melted the middle of the stack at 5000 K, held it at 3200 K for 4.5 ps, cooled it to 1400 K in 9 ps and then to 100 K, and relaxed it. r²SCAN at 500 eV (PAW, Γ point, dipole correction) then relaxed it for up to 12 steps, towards 0.12 eV/Å. Atoms tagged 0 stayed where the potentials put them, and those tagged 2 moved as one body. The undoped stacks' and crystalline oxides' values were calculated beforehand in the DFT code, with the same PAW files. A threshold shift is the vacuum step of a blank, which is the same stack with a layer of HfO₂, less this stack's.", "check_against_measurements": "This method missed its check: for six elements, differences between mean shifts were 0.32 V off, where 0.25 was allowed and predicting no change gives 0.44. That supports a large change's direction, and not its size. The other quantities are unchecked. No measured shift was compared for Rb.", "limits": "There is no silicon channel, gate metal or fixed charge, and the layer was put at the interface by hand. The potentials have no explicit long-range electrostatics. PET-MAD's energies favour large dipoles more than r²SCAN's do, so it probably exaggerates differences between layers. The slab's free faces can set its gap. The melt's height is fixed by an assumed volume for each oxide, which the added thickness mostly repeats.", "note": "This is one small glass. Its step scatters from glass to glass by 0.6 to 1.2 V, depending on the layer, so only the mean of many is a prediction. A state's shares are as the DFT code divides it among the atoms, and another division would give other shares.", "zero_of_the_shifts": "The blank only adds HfO₂ to HfO₂, which should shift nothing, yet its vacuum step lies 0.26 ± 0.05 V from that of the stack with no layer, for an unknown cause. So the zero of these shifts is unsure by about that much, and those from the blank were mostly more negative than the measured ones.", "threshold_shift_of_all_cells_V": {"mean": -1.153, "standard_error": 0.085, "cells": 126, "mean_from_the_stack_with_no_layer": -0.885}, "r2SCAN": {"vacuum_step_hafnia_less_silica_eV": 0.052, "slab_gap_eV": 3.663, "highest_filled_state_shares": {"O": 0.94, "Si": 0.0, "Hf": 0.04, "La": 0.02, "Rb": 0.0}, "lowest_empty_state_shares": {"O": 0.51, "Si": 0.09, "Hf": 0.03, "La": 0.34, "Rb": 0.04}, "threshold_shift_V": -2.055, "largest_force_left_eV_per_angstrom": 0.098, "dopants": {"La": {"effective_coordination_number": 5.77, "oxygen_bond_angstrom": 2.424, "share_of_its_oxygens_on_Si": 0.5, "share_of_its_oxygens_on_Hf": 0.61}, "Rb": {"effective_coordination_number": 6.79, "oxygen_bond_angstrom": 2.954, "share_of_its_oxygens_on_Si": 1.0, "share_of_its_oxygens_on_Hf": 0.13}}, "Si_O_Si_bridges": 40, "oxygens_on_one_Si": 16, "O_O_bonds": 0}, "structure_from_the_learned_potentials": {"cell_angstrom": [10.5, 10.5, 30.0], "elements": "O O Si O Si Si Si O O O O Si O O O O O O O Si O Si O Si O Si Si O O Si O Si O O O O O Si O O Si O Si Si O O Si O O O O Si Si O O O Si O Si O O O O O O O O Si O Si Si O Hf O O Hf O Hf O O Hf O Hf O O O O O Hf Hf O O Hf O O O O Hf O O Hf O O O O O O O Hf Hf O O O O Hf O Hf O Hf Hf O O Hf Hf Hf O O Hf O O Hf O Hf O O O O Hf O Hf O O O O O O O O O La O O Rb La O La O La O La Rb La", "tags": "011100011011011010010101011011011011110001000101111110110001100010011101221111111222212112211211212112111122122121222221122211212222211122112121111111111111111111", "positions_angstrom": [[1.367, 3.552, 9.142], [1.377, 5.103, 11.335], [6.816, 4.962, 9.659], [4.906, 6.538, 12.865], [2.68, 0.043, 7.347], [1.785, 3.06, 7.646], [7.221, 2.867, 6.03], [3.85, 8.108, 10.785], [8.928, 9.659, 11.124], [1.906, 1.447, 7.579], [10.214, 9.411, 19.312], [4.82, 10.454, 12.371], [5.672, 4.278, 8.734], [1.114, 10.304, 17.371], [7.368, 7.528, 12.645], [3.459, 10.0, 8.693], [5.974, 3.065, 14.574], [0.466, 3.497, 6.72], [2.461, 7.602, 8.672], [2.08, 1.124, 11.992], [6.526, 1.433, 5.629], [3.88, 7.646, 12.314], [8.234, 2.994, 7.383], [7.575, 10.367, 10.563], [9.153, 5.465, 6.653], [6.465, 6.308, 12.342], [7.406, 3.568, 13.828], [6.089, 9.77, 6.863], [8.061, 1.389, 10.39], [6.695, 7.385, 17.262], [8.081, 5.749, 8.971], [0.075, 9.707, 10.956], [10.008, 3.228, 11.02], [5.876, 3.805, 6.243], [1.825, 0.636, 13.489], [0.556, 8.806, 12.185], [6.194, 5.975, 10.749], [1.08, 3.606, 10.738], [10.291, 7.312, 7.966], [7.688, 7.738, 7.441], [4.943, 3.433, 7.554], [9.17, 0.181, 17.063], [8.811, 6.591, 7.774], [9.366, 3.856, 6.5], [3.839, 0.305, 6.199], [2.878, 4.601, 13.56], [5.399, 0.698, 6.596], [2.089, 2.69, 11.593], [6.885, 4.94, 13.153], [6.202, 10.248, 11.496], [4.203, 9.06, 13.08], [1.752, 5.499, 12.91], [8.469, 2.732, 11.156], [5.242, 8.067, 8.653], [7.533, 3.85, 10.537], [0.407, 5.668, 13.749], [3.756, 8.474, 9.224], [8.5, 3.417, 5.111], [6.584, 8.789, 8.031], [3.594, 0.586, 11.535], [2.458, 7.077, 12.854], [1.533, 9.385, 7.05], [3.312, 3.668, 7.344], [7.314, 9.8, 9.08], [8.198, 7.878, 16.784], [0.505, 9.265, 9.443], [5.182, 1.82, 7.786], [0.038, 1.052, 17.349], [7.992, 2.547, 12.706], [5.078, 1.689, 15.036], [1.046, 8.33, 8.229], [0.823, 0.639, 11.052], [8.509, 9.642, 23.355], [5.011, 0.577, 24.882], [4.958, 4.053, 21.175], [1.625, 0.066, 19.505], [8.566, 9.433, 21.27], [2.826, 2.928, 17.206], [10.349, 4.24, 19.307], [10.356, 6.876, 18.806], [8.531, 0.234, 19.604], [10.257, 5.51, 23.073], [1.505, 4.391, 23.359], [3.259, 0.254, 23.07], [3.258, 5.501, 23.064], [0.439, 7.905, 15.86], [10.259, 0.259, 23.062], [7.141, 1.574, 18.908], [1.47, 5.501, 19.647], [6.759, 6.977, 24.455], [1.507, 0.576, 24.883], [3.186, 9.372, 19.248], [6.717, 8.082, 20.747], [1.505, 3.018, 24.833], [2.25, 4.718, 16.516], [5.89, 1.051, 16.249], [5.004, 3.019, 24.837], [10.308, 2.83, 20.781], [3.257, 2.975, 22.877], [8.695, 4.894, 17.414], [6.706, 2.748, 20.723], [8.506, 5.83, 24.889], [2.987, 6.702, 19.136], [1.491, 9.388, 21.21], [8.536, 6.889, 20.833], [1.551, 1.604, 20.886], [10.258, 8.232, 22.876], [6.758, 8.231, 22.872], [8.575, 5.381, 19.388], [10.259, 6.98, 24.461], [5.008, 5.828, 24.878], [2.875, 3.982, 19.138], [10.259, 2.983, 22.875], [8.583, 4.164, 21.181], [3.259, 6.974, 24.452], [3.258, 8.227, 22.868], [10.26, 1.726, 24.457], [6.76, 0.258, 23.065], [6.759, 1.724, 24.46], [3.33, 2.71, 20.719], [8.572, 1.644, 21.017], [8.51, 0.576, 24.883], [1.508, 9.641, 23.354], [3.259, 1.724, 24.461], [10.228, 8.015, 20.827], [5.008, 1.629, 20.484], [8.508, 8.271, 24.828], [3.349, 8.03, 20.746], [5.008, 8.269, 24.826], [8.51, 3.018, 24.83], [5.008, 4.386, 23.358], [6.759, 5.506, 23.067], [8.509, 4.393, 23.36], [10.296, 1.457, 18.977], [6.972, 6.835, 18.83], [1.39, 6.852, 21.098], [1.511, 8.27, 24.827], [5.01, 9.64, 23.354], [5.037, 9.323, 21.23], [9.97, 8.518, 17.398], [1.51, 5.829, 24.884], [3.594, 2.168, 15.422], [6.753, 2.979, 22.879], [6.912, 4.142, 19.256], [5.074, 6.893, 20.748], [5.601, 8.55, 17.166], [1.5, 4.159, 21.262], [5.208, 0.801, 13.678], [6.036, 6.063, 16.533], [5.146, 0.012, 18.444], [2.954, 1.475, 18.676], [7.047, 9.432, 19.274], [7.406, 9.482, 14.59], [4.348, 5.009, 15.171], [8.459, 3.673, 15.008], [7.174, 3.136, 17.082], [0.648, 2.376, 16.652], [4.887, 5.423, 18.944], [4.764, 3.644, 17.204], [1.532, 9.03, 14.191], [9.535, 6.63, 11.389], [10.433, 4.863, 15.913]]}, "structure_after_r2SCAN": {"cell_angstrom": [10.5, 10.5, 30.0], "elements": "O O Si O Si Si Si O O O O Si O O O O O O O Si O Si O Si O Si Si O O Si O Si O O O O O Si O O Si O Si Si O O Si O O O O Si Si O O O Si O Si O O O O O O O O Si O Si Si O Hf O O Hf O Hf O O Hf O Hf O O O O O Hf Hf O O Hf O O O O Hf O O Hf O O O O O O O Hf Hf O O O O Hf O Hf O Hf Hf O O Hf Hf Hf O O Hf O O Hf O Hf O O O O Hf O Hf O O O O O O O O O La O O Rb La O La O La O La Rb La", "tags": "011100011011011010010101011011011011110001000101111110110001100010011101221111111222212112211211212112111122122121222221122211212222211122112121111111111111111111", "positions_angstrom": [[1.367, 3.552, 9.142], [1.534, 5.158, 11.296], [6.821, 4.958, 9.66], [5.064, 6.649, 12.884], [2.68, 0.043, 7.347], [1.785, 3.06, 7.646], [7.221, 2.867, 6.03], [3.895, 8.152, 10.784], [8.995, 9.702, 11.113], [1.906, 1.447, 7.579], [10.602, 9.507, 19.25], [4.918, 10.564, 12.349], [5.672, 4.278, 8.734], [1.475, 10.372, 17.285], [7.47, 7.662, 12.464], [3.459, 10.0, 8.693], [6.184, 3.209, 14.505], [0.466, 3.497, 6.72], [2.461, 7.602, 8.672], [2.157, 1.162, 11.972], [6.526, 1.433, 5.629], [4.013, 7.731, 12.32], [8.234, 2.994, 7.383], [7.648, 10.402, 10.54], [9.153, 5.465, 6.653], [6.589, 6.403, 12.283], [7.612, 3.69, 13.772], [6.089, 9.77, 6.863], [8.182, 1.413, 10.336], [7.059, 7.461, 17.198], [8.081, 5.749, 8.971], [0.135, 9.732, 10.965], [10.06, 3.342, 11.004], [5.876, 3.805, 6.243], [1.915, 0.701, 13.473], [0.626, 8.825, 12.179], [6.201, 5.977, 10.736], [1.146, 3.667, 10.744], [10.291, 7.312, 7.966], [7.688, 7.738, 7.441], [4.943, 3.433, 7.554], [9.525, 0.255, 16.994], [8.811, 6.591, 7.774], [9.366, 3.856, 6.5], [3.839, 0.305, 6.199], [3.069, 4.682, 13.523], [5.399, 0.698, 6.596], [2.132, 2.732, 11.594], [7.142, 5.077, 13.079], [6.278, 10.335, 11.46], [4.327, 9.159, 13.054], [1.932, 5.557, 12.874], [8.544, 2.766, 11.112], [5.242, 8.067, 8.653], [7.545, 3.83, 10.495], [0.569, 5.721, 13.681], [3.756, 8.474, 9.224], [8.5, 3.417, 5.111], [6.584, 8.789, 8.031], [3.677, 0.66, 11.503], [2.603, 7.144, 12.854], [1.533, 9.385, 7.05], [3.312, 3.668, 7.344], [7.314, 9.8, 9.08], [8.563, 7.93, 16.697], [0.505, 9.265, 9.443], [5.182, 1.82, 7.786], [0.398, 1.116, 17.276], [8.107, 2.602, 12.668], [5.302, 1.836, 14.976], [1.046, 8.33, 8.229], [0.91, 0.654, 11.028], [8.916, 9.759, 23.29], [5.418, 0.695, 24.817], [5.348, 4.161, 21.109], [2.014, 0.166, 19.434], [8.967, 9.555, 21.204], [3.124, 3.032, 17.194], [10.737, 4.342, 19.24], [10.71, 6.968, 18.763], [8.916, 0.345, 19.538], [10.664, 5.627, 23.008], [1.912, 4.508, 23.294], [3.666, 0.371, 23.006], [3.665, 5.619, 22.999], [0.804, 7.877, 15.892], [10.666, 0.376, 22.998], [7.513, 1.675, 18.835], [1.849, 5.615, 19.584], [7.166, 7.095, 24.39], [1.914, 0.693, 24.818], [3.574, 9.475, 19.177], [7.111, 8.193, 20.687], [1.912, 3.136, 24.768], [2.548, 4.849, 16.51], [6.141, 1.175, 16.159], [5.411, 3.137, 24.772], [10.702, 2.94, 20.722], [3.664, 3.093, 22.812], [9.036, 4.973, 17.369], [7.089, 2.842, 20.667], [8.913, 5.947, 24.824], [3.371, 6.813, 19.085], [1.888, 9.504, 21.14], [8.921, 7.002, 20.775], [1.937, 1.713, 20.815], [10.665, 8.35, 22.811], [7.165, 8.348, 22.807], [8.952, 5.475, 19.345], [10.666, 7.097, 24.396], [5.416, 5.946, 24.813], [3.244, 4.081, 19.09], [10.666, 3.1, 22.81], [8.986, 4.281, 21.119], [3.666, 7.092, 24.387], [3.666, 8.345, 22.803], [10.667, 1.844, 24.392], [7.167, 0.376, 23.0], [7.166, 1.842, 24.396], [3.713, 2.82, 20.679], [8.964, 1.762, 20.946], [8.917, 0.694, 24.818], [1.915, 9.759, 23.289], [3.666, 1.842, 24.396], [10.614, 8.126, 20.779], [5.387, 1.739, 20.426], [8.915, 8.389, 24.764], [3.739, 8.142, 20.684], [5.415, 8.387, 24.761], [8.918, 3.135, 24.766], [5.415, 4.504, 23.293], [7.166, 5.623, 23.002], [8.916, 4.511, 23.296], [10.686, 1.54, 18.901], [7.345, 6.932, 18.767], [1.773, 6.962, 21.036], [1.918, 8.387, 24.762], [5.417, 9.758, 23.29], [5.442, 9.445, 21.143], [10.31, 8.569, 17.378], [1.918, 5.946, 24.82], [3.83, 2.331, 15.371], [7.16, 3.097, 22.815], [7.291, 4.24, 19.214], [5.465, 7.013, 20.697], [5.998, 8.656, 17.069], [1.897, 4.276, 21.198], [5.344, 0.933, 13.622], [6.374, 6.137, 16.488], [5.537, 0.1, 18.392], [3.336, 1.568, 18.6], [7.463, 9.521, 19.195], [7.561, 9.557, 14.578], [4.563, 5.138, 15.168], [8.695, 3.788, 14.925], [7.449, 3.271, 17.014], [0.996, 2.455, 16.595], [5.269, 5.515, 18.925], [5.062, 3.76, 17.134], [1.674, 9.086, 14.184], [9.654, 6.614, 11.394], [10.736, 4.944, 15.868]]}, "run_times": ["melt and quench of 2 cells with the learned potential PET-MAD, 64 runs (162 atoms): 1,971 to 5,144 s each on 4 vCPUs (AMD EPYC, Intel Xeon).", "r²SCAN relaxation, 126 runs (162 atoms): 99 to 1,410 s each on 16 vCPUs (AMD EPYC, Intel Xeon).", "HSE06 single point, 4 runs (162 atoms): 381 to 1,614 s each on 16 vCPUs (AMD EPYC, Intel Xeon)."]}